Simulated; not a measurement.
{"formula": "BaAl2Si2O8", "space_group": "P-3m1", "property": "Bader charges", "method": {"name": "r²SCAN, with Bader's analysis of the density", "program": "our DFT code", "known_error": "In our tests on over 100 crystals, our DFT code's and VASP's mean charges of an element differed by 0.01 e in the median, and by about 0.3 e at most, in perchlorates, where our DFT code's match a calculation with all the electrons."}, "notes": ["A Bader charge is not an oxidation state: in a salt it's usually smaller, and in an alloy it also counts how the atoms share the space.", "Our own script averages the atoms' charges, and gives any maximum of the density on a bond between two like atoms of a non-metal or metalloid to those atoms.", "The remaining notes are on the crystal's structure and ground state.", "The gap in r²SCAN is typically 20 to 30% too narrow, by our tests."], "values": {"mean_charges_e": {"Ba": 1.73, "Al": 2.58, "Si": 3.34, "O": -1.7}, "mean_basin_volumes_Å3": {"Ba": 26.7, "Al": 3.5, "Si": 2.7, "O": 17.9}}, "structure": {"cell": {"a": 5.373, "c": 7.719}, "sites": [["Ba", "1a", 0, 0, 0], ["Al", "2d", "1/3", "2/3", 0.2926], ["Si", "2d", "1/3", "2/3", 0.7196], ["O", "2d", "1/3", "2/3", 0.5136], ["O", "6i", 0.4951, 0.5049, 0.7992]], "relaxed_in": "r²SCAN", "starting_structure": "a calculated one from the Materials Project"}, "ground_state": {"method": "r²SCAN", "program": "our DFT code", "energy_above_hull_meV_per_atom": 19, "magnetic_order": "none"}, "notes_on_the_results": {"notes": ["The basins leave out 5% of the cell, where the density is under 0.001 electrons per bohr³.", "The remaining notes are on the crystal's structure and ground state.", "The crystal lies 19 meV per atom above another structure of this formula, a measured one (COD 9010021) in space group P2_1/c."]}, "run_times": {"this_property": ["Our DFT code, r²SCAN single point with Bader charges (13 atoms, 240 k-points): 13 s on 4 vCPUs (AMD EPYC)."]}}